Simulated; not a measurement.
{"formula": "HfO2", "space_group": "P4_2/nmc", "property": "a dopant's or impurity's charge states, levels and formation energy", "of": {"defect": "H on O's site"}, "series": ["Guests on O's site in HfO2 (P4_2/nmc)", "H on O's site in different crystals"], "results": {"r²SCAN": {"method": {"name": "r²SCAN supercell at one k-point, searched from several starting structures in PBEsol, corrected for its size, and set against HSE06's band edges, with the energies of the states that are stable or nearly so from a larger supercell of 144 atoms", "program": "VASP 6.6.1 for the supercells and the alignment of the band edges, and our DFT code for the host's permittivities, gap in HSE06 and competing phases, with our own scripts for the search, the relaxations and the size correction", "known_error": "As it's run here, 16 levels of single donors were 0.12 eV from measured ones on average, or 39% of their mean depth. It gave no value for 4 more, which may be the harder ones. The tests of the method as it's run here weren't blind: the calculation, and our rules for which values count, were refined after results on those cases had been seen, though nothing was fitted to them. With earlier builds and no larger supercell, a blind test missed our pass mark on 20 donors, whose depths were 0.15 eV from measured ones on average (75% of the mean depth). Formation energies were checked only for 8 interstitial 3d metals in Si, and were 0.43 eV (16%) from measured ones on average, and mostly too low.", "formation_energies": "They are VASP's, all lowered by 0.26 eV, which is our DFT code's difference from it on single points at a charge of +3, each with its own elements. That is because VASP's PAW files here are lighter. At a charge of −5 the shifted energy still lies about 0.11 eV above our DFT code's."}, "values": {"host_band_gap_in_HSE06_eV": 6.37, "stable_charges": [3, 1], "further_charges_may_be_stable": true, "transition_levels": [{"charges": "+3/+1", "above_valence_band_eV": 3.23, "below_conduction_band_eV": 3.14}], "formation_energy_with_fermi_level_at_valence_band_top_eV": {"+3": -10.65, "+1": -4.19}, "formation_energy_with_fermi_level_in_mid_gap_eV": -1.1, "growth_for_these_energies": {"favours_the_defect": "most", "chemical_potentials_from_elements_at_0_K_eV": {"H": -0.71, "O": -5.52}, "in_equilibrium_with": ["H₂ gas at 1000 K and 1 bar", "solid Hf₂H₃ (structure by analogy)"]}}, "bader_charges": {"method": "Bader's partition of r²SCAN's density in our DFT code, on VASP's structures and spins, in units of e. They are usually much smaller than formal charges.", "by_the_cell's_charge": {"+3": {"atom_that_it_replaces": -1.37, "nearest_neighbours": [{"element": "O", "count": 1, "mean_charge": -1.33, "in_the_perfect_crystal": -1.37}]}, "+1": {"guest": -0.63, "atom_that_it_replaces": -1.37, "nearest_neighbours": [{"element": "Hf", "count": 2, "mean_charge": 2.71, "in_the_perfect_crystal": 2.74}, {"element": "O", "count": 5, "mean_charge": -1.37, "in_the_perfect_crystal": -1.37}]}, "−5": {"guest": -0.6, "atom_that_it_replaces": -1.37, "nearest_neighbours": [{"element": "Hf", "count": 3, "mean_charge": 1.88, "in_the_perfect_crystal": 2.74}, {"element": "O", "count": 3, "mean_charge": -1.39, "in_the_perfect_crystal": -1.37}]}}}, "second_code": {"method": "Our DFT code repeated the stable states in r²SCAN as single points on VASP's structures and spins, with its own PAW files and its own energies of the elements. It then searched each for a lower electronic state, with the spin free and the atoms held. The structures, the band edges, any change in a larger supercell and any hydrogen-like estimate are taken from the first calculation, so those aren't checked.", "levels_above_valence_band": {"(+3/+1)": {"VASP_eV": 3.23, "dft_eV": 3.25, "difference_as_percent_of_the_gap": 0.4}}, "formation_energy_from_the_elements_in_mid_gap": {"VASP_eV": 3.96, "dft_eV": 3.71, "difference_as_percent": -6.4}, "search_by_charge": {"+3": "It found no state more than 0.05 eV lower.", "+1": "It found no state more than 0.05 eV lower.", "−5": "It found no state more than 0.05 eV lower."}}}, "HSE06": {"method": {"name": "HSE06 supercell at one k-point, with the atoms relaxed from where r²SCAN left them after a search in PBEsol, and corrected for its size, with r²SCAN's changes of energy in a larger supercell of 144 atoms", "program": "Our DFT code, after the semilocal runs in VASP 6.6.1, with our own scripts for the search, the relaxations and the size correction", "known_error": "As it's run here, 19 levels of single donors were 0.10 eV from measured ones on average, or 32% of their mean depth. It gave no value for 1 more, which may be the harder ones. The tests of the method as it's run here weren't blind: the calculation, and our rules for which values count, were refined after results on those cases had been seen, though nothing was fitted to them. With an earlier build of VASP, no larger supercell and the atoms held, a blind test missed our pass mark on 20 donors, whose depths were 0.13 eV from measured ones on average (59% of the mean depth)."}, "values": {"host_band_gap_eV": 6.33, "stable_charges": [3, 1], "further_charges_may_be_stable": true, "transition_levels": [{"charges": "+3/+1", "above_valence_band_eV": 3.36, "below_conduction_band_eV": 2.98}]}}, "DD-RSH-CAM": {"method": {"name": "DD-RSH-CAM supercell at one k-point, with the atoms relaxed from where r²SCAN left them after a search in PBEsol, and corrected for its size, with r²SCAN's changes of energy in a larger supercell of 144 atoms", "program": "Our DFT code, after the semilocal runs in VASP 6.6.1, with our own scripts for the search, the relaxations and the size correction", "known_error": "As it's run here, 20 levels of single donors were 0.15 eV from measured ones on average, or 50% of their mean depth, and mostly too deep. The tests of the method as it's run here weren't blind: the calculation, and our rules for which values count, were refined after results on those cases had been seen, though nothing was fitted to them. With an earlier build of VASP, no larger supercell and the atoms held, a blind test missed our pass mark on 17 donors, whose depths were 0.19 eV from measured ones on average (79% of the mean depth)."}, "values": {"host_band_gap_eV": 7.35, "stable_charges": [3, 1], "further_charges_may_be_stable": true, "transition_levels": [{"charges": "+3/+1", "above_valence_band_eV": 4.01, "below_conduction_band_eV": 3.34}]}}}, "formation_energy_from_the_elements_in_mid_gap": {"about": "The guest comes from its element at 0 K, and any atom that it replaces returns to its own, so no compound limits their chemical potentials. The Fermi level is in the middle of HSE06's gap, and each method has its own lowest charge there. The elements have r²SCAN's structures and magnetic orders in each method, but for weak moments and moves worth under 0.05 eV, and any change that r²SCAN found in a larger supercell is added in each. Unless it's noted otherwise, the r²SCAN and rev-vdW-DF2 values are VASP's, shifted by our DFT code's difference from it on single points in r²SCAN. The HSE06 value comes from the same code and supercells as its levels, with no dispersion forces. The rev-vdW-DF2 value comes from single points in VASP on r²SCAN's structures and spins, at each charge within 0.5 eV of the lowest in r²SCAN. HSE06's and rev-vdW-DF2's formation energies haven't been checked against measurements. The charge in mid-gap is +3 in r²SCAN, +3 in HSE06, +1 in rev-vdW-DF2. The shift of VASP's values is 0.26 eV downwards.", "r²SCAN": {"program": "VASP, shifted towards our DFT code", "charge": 3, "energy_eV": 3.71}, "HSE06": {"program": "our DFT code", "charge": 3, "energy_eV": 3.16, "by_charge_with_fermi_level_at_valence_band_top_eV": {"+3": -6.34, "+1": 0.37}}, "rev-vdW-DF2": {"program": "VASP, shifted towards our DFT code", "charge": 1, "energy_eV": 3.76}, "agreement": {"on_the_sign": "they agree", "spread_eV": 0.6}}, "explaining_quantities": {"about": "These are for the first supercell, and the charges that came out stable, except those whose energy is only an estimate. Each functional relaxes from the last one's structure, and stops once it's predicted to gain under 8 meV more (16 in r²SCAN, after its first step), so distances may be a few hundredths of an Å off its own minimum, or still the last one's. One k-point can split bonds that should be equal, by as much as 6% for a soft centre in a narrow gap, and so a splitting of that size doesn't show a real distortion. A guest's move off its site may be false too. Orbitals are Kohn–Sham ones at the supercell's one k-point, which misses the band edges, and count from that functional's own valence-band top with no correction for the cell's charge, so they aren't transition levels. The nearest atoms needn't all be bonded.", "host_band_edges_on_r²SCAN's_structure_with_the_mean_potentials_aligned": {"r²SCAN": {"valence_band_top_eV": 0.0, "conduction_band_bottom_eV": 5.25}, "HSE06": {"valence_band_top_eV": -0.68, "conduction_band_bottom_eV": 5.68}}, "host_static_permittivity_in_r²SCAN_principal_values": [16.7, 175.3, 175.3], "r²SCAN": {"moments_and_shares": "within VASP's atomic spheres", "nearest_atoms_of_the_replaced_atom_Å": {"Hf": [2.05, 2.05, 2.39, 2.39]}, "by_charge": {"+3": {"nearest_atoms_Å": {"O": [1.92, 2.15, 2.2]}, "guest_off_its_site_Å": 2.01, "largest_move_of_a_host_atom_Å": 0.77, "the_cell's_moment_μB": 0, "highest_filled_orbital": {"eV": -0.04, "percent_on_the_guest": 0}, "lowest_empty_orbital": {"eV": 5.21, "percent_on_the_guest": 0}}, "+1": {"no_atom_moved_in_this_functional": true, "nearest_atoms_Å": {"Hf": [2.06, 2.06], "O": [2.43, 2.48, 2.49, 2.49, 2.49]}, "guest_off_its_site_Å": 0.17, "largest_move_of_a_host_atom_Å": 0.19, "the_cell's_moment_μB": 0, "highest_filled_orbital": {"eV": 0.16}, "lowest_empty_orbital": {"eV": 5.42, "percent_on_the_guest": 0}}, "-5": {"is_settled": false, "nearest_atoms_Å": {"Hf": [1.92, 1.98, 2.03], "O": [2.16, 2.27, 2.28]}, "guest_off_its_site_Å": 1.23, "largest_move_of_a_host_atom_Å": 0.55, "the_cell's_moment_μB": 0, "highest_filled_orbital": {"eV": 3.72, "percent_on_the_guest": 0}, "lowest_empty_orbital": {"eV": 5.31, "percent_on_the_guest": 0}}}}, "HSE06": {"moments_and_shares": "Hirshfeld's and Voronoi's, in our DFT code", "nearest_atoms_of_the_replaced_atom_Å": {"Hf": [2.06, 2.06, 2.38, 2.38]}, "by_charge": {"+3": {"nearest_atoms_Å": {"O": [1.95, 2.18, 2.21]}, "guest_off_its_site_Å": 2.0, "largest_move_of_a_host_atom_Å": 0.78, "the_cell's_moment_μB": 0, "highest_filled_orbital": {"eV": -0.03, "percent_on_the_guest": 0}, "lowest_empty_orbital": {"eV": 6.35, "percent_on_the_guest": 1}}, "+1": {"nearest_atoms_Å": {"Hf": [2.04, 2.04], "O": [2.4, 2.48, 2.48, 2.48, 2.49]}, "guest_off_its_site_Å": 0.2, "largest_move_of_a_host_atom_Å": 0.18, "the_cell's_moment_μB": 0, "highest_filled_orbital": {"eV": 0.26, "percent_on_the_guest": 33}, "lowest_empty_orbital": {"eV": 6.54, "percent_on_the_guest": 12}}, "-5": {"is_settled": false, "nearest_atoms_Å": {"Hf": [1.92, 1.98, 2.04], "O": [2.16, 2.26, 2.27]}, "guest_off_its_site_Å": 1.24, "largest_move_of_a_host_atom_Å": 0.56, "the_cell's_moment_μB": 0, "highest_filled_orbital": {"eV": 4.16, "percent_on_the_guest": 2}, "lowest_empty_orbital": {"eV": 6.4, "percent_on_the_guest": 1}}}}, "DD-RSH-CAM": {"moments_and_shares": "Hirshfeld's and Voronoi's, in our DFT code", "nearest_atoms_of_the_replaced_atom_Å": {"Hf": [2.06, 2.06, 2.38, 2.38]}, "by_charge": {"+3": {"nearest_atoms_Å": {"O": [1.96, 2.18, 2.21]}, "guest_off_its_site_Å": 2.0, "largest_move_of_a_host_atom_Å": 0.78, "the_cell's_moment_μB": 0, "highest_filled_orbital": {"eV": -0.05, "percent_on_the_guest": 0}, "lowest_empty_orbital": {"eV": 7.33, "percent_on_the_guest": 1}}, "+1": {"nearest_atoms_Å": {"Hf": [2.06, 2.06], "O": [2.41, 2.48, 2.48, 2.48, 2.49]}, "guest_off_its_site_Å": 0.19, "largest_move_of_a_host_atom_Å": 0.18, "the_cell's_moment_μB": 0, "highest_filled_orbital": {"eV": 0.43, "percent_on_the_guest": 38}, "lowest_empty_orbital": {"eV": 7.58, "percent_on_the_guest": 12}}, "-5": {"is_settled": false, "nearest_atoms_Å": {"Hf": [1.93, 1.99, 2.05], "O": [2.16, 2.26, 2.28]}, "guest_off_its_site_Å": 1.24, "largest_move_of_a_host_atom_Å": 0.55, "the_cell's_moment_μB": 0, "highest_filled_orbital": {"eV": 4.55, "percent_on_the_guest": 2}, "lowest_empty_orbital": {"eV": 7.4, "percent_on_the_guest": 1}}}}}, "structure": {"host": {"relaxed_in": "r²SCAN", "relaxed_by": "our DFT code", "origin_choice": 2, "cell": {"a": 3.576, "c": 5.202}, "sites": [["Hf", "2a", 0.75, 0.25, 0.75], ["O", "4d", 0.25, 0.25, 0.0538]], "starting_structure": "a calculated one from the Materials Project"}, "defect_in_r²SCAN": {"supercell_vectors_Å": [[3.576, 7.153, -5.202], [3.576, 7.153, 5.202], [7.153, -3.576, -5.202]], "the_16_nearest_atoms_from_the_guest_by_charge_Å": {"+3": [["O", 0.81, 0.16, 0.54], ["O", -1.82, -0.07, 0.63], ["O", -0.34, -1.65, -1.35], ["O", -0.29, 1.62, -1.47], ["Hf", -0.34, -0.39, 2.35], ["O", -0.27, -2.06, 1.21], ["Hf", 1.59, 1.77, -0.62], ["O", 1.54, -0.12, -2.0], ["Hf", 1.47, -2.03, -0.49], ["Hf", -2.16, 1.55, -0.56], ["Hf", -2.05, -2.01, -0.32], ["O", -2.19, -0.02, -2.06], ["Hf", -0.32, -0.16, -2.99], ["O", 1.51, -0.09, 3.15], ["O", 2.91, -1.73, 1.08], ["O", 1.23, 3.34, 0.65]], "+1": [["Hf", -0.03, -1.86, 0.86], ["Hf", 0.01, 1.86, 0.87], ["O", -0.01, 0.0, 2.43], ["O", -1.63, 1.72, -0.74], ["O", 1.63, -1.72, -0.74], ["O", -1.61, -1.74, -0.75], ["O", 1.62, 1.74, -0.75], ["Hf", 1.85, 0.01, -1.83], ["Hf", -1.86, -0.01, -1.83], ["O", 0.0, 0.01, -2.68], ["O", 1.78, -1.76, 1.85], ["O", -1.8, 1.77, 1.85], ["O", 1.81, 1.78, 1.86], ["O", -1.83, -1.77, 1.86], ["O", 3.54, 0.01, -0.23], ["O", -3.54, -0.02, -0.23]], "-5, not settled": [["Hf", 1.17, 1.5, 0.3], ["Hf", 1.16, -1.57, 0.33], ["Hf", -0.3, -0.01, -2.01], ["O", -0.83, -1.76, -0.95], ["O", 1.06, 0.03, 2.0], ["O", -0.86, 1.81, -1.08], ["O", -0.56, -1.85, 1.65], ["O", -0.64, 2.01, 1.48], ["O", -2.65, 0.06, -0.17], ["Hf", -2.42, -1.8, 0.64], ["Hf", -2.39, 1.97, 0.52], ["Hf", 2.72, -0.11, -1.8], ["Hf", -0.63, -0.21, 3.24], ["O", -2.4, -0.15, 2.37], ["O", 1.29, 0.03, -3.39], ["O", 1.17, 3.46, -0.46]]}}}, "notes": {"on all the methods": ["Charges from +3 to −5 were calculated, in a supercell of 60 atoms whose images lie 9.5 Å apart. There, at one mean-value k-point, away from Γ, VASP relaxed 135 defect structures with PBEsol, and then, with r²SCAN, the best at each charge that the defect held. A relaxation stops, often at its first step in the second functional, once it is predicted to gain under 4 meV more in the first or 8 meV in the second (16 after its first step), and that gain is counted. One that runs out of steps may have up to 50 meV left. The size correction (after Kumagai and Oba) uses a static permittivity of 17 to 175 by axis. Of the structures in PBEsol, 88 began from random distortions, at charges of +3, +1, 0, −1, −2, −3, −4 and −5, and 15 of these came to no usable end. Where PBEsol left other forms near the best there, the lowest few were relaxed in r²SCAN too. Last, eight in PBEsol began from the best structure of a nearby charge. That stage found no clearly lower state that is counted.", "At a charge of +3 it has moved so far that it is really an interstitial beside a vacancy.", "Only the nearest neighbours are listed, so longer bonds may be left out.", "Every value leaves out spin–orbit coupling, which in r²SCAN hardly changes the host's gap.", "The host was relaxed with its symmetry kept. On a coarser k-mesh that both codes took, VASP's gap with the supercell's PAW files differs from our DFT code's in HSE06 by −0.059 eV (−0.9%), and in DD-RSH-CAM by −0.156 eV (−2.1%). The conduction-band bottom is set by our DFT code's gap, so depths below it from VASP's cells would change by as much against VASP's own.", "DD-RSH-CAM's share of exact exchange comes from the electronic permittivity in r²SCAN, and wasn't made self-consistent. Fitted to the screening in the random-phase approximation on r²SCAN's bands, its inverse range is 1.53 Å⁻¹.", "The search can still miss a lower structure. In 91 settled defects of a random sample, twelve further random starting structures at each charge that they held lowered the least energy at some Fermi level by over 0.1 eV in 11, in r²SCAN's first supercell. The median of those falls was 0.4 eV (17% of the gap), and the largest 1.9 eV. Counting unstable charges too, 27 of 424 states fell by over 0.1 eV. This record's values include no such further random structures.", "To scale any error here, 0.1 eV is 1.6% of this crystal's gap in HSE06. The tests and other runs of ours that the methods' notes cite mostly used earlier builds of the programs."], "on r²SCAN": ["Aligned by the mean electrostatic potential, HSE06's valence-band top lies 0.68 eV below r²SCAN's, and its conduction-band bottom 0.43 eV above r²SCAN's, whose gap is 5.25 eV with the supercell's settings. Unless it is said below, a deep level stays put while those edges move, so its depth changes by that edge's shift.", "With r²SCAN, VASP also relaxed the states that are stable or nearly so in a larger supercell, of 144 atoms whose images lie 12.6 Å apart, and corrected them likewise. That changed their energies by −0.27 eV at +3, +0.07 eV at +2, −0.06 eV at +1, −0.12 eV at 0, −0.11 eV at −1, −0.12 eV at −2, −0.17 eV at −3, −0.27 eV at −4 and −0.46 eV at −5. The results include those changes, while the structures and the relaxation that follows a capture are the first cell's. Any other charge takes the change of the nearest one that was repeated. Counting from the valence-band top, the first cell alone gave (+3/+1) at 3.12 eV; (+1/−3) at 5.21 eV; (−3/−5) at 5.21 eV. Not all of that is settled. A still larger cell might move (+3/+1) and the formation energy by up to as much again, either way.", "The level (+3/+1) takes more than one electron at once (negative U), and there the charge +2 lies 2.53 eV higher.", "At a charge of +1, it has 2 Hf at 2.06 Å and 5 O at 2.43 to 2.49 Å, where O had 4 Hf at 2.06 to 2.39 Å and 5 O at 2.59 Å (of which 2 Hf are now 2.60 Å away). At a charge of +3, it has 1 O at 0.98 Å and 1 Hf at 2.46 Å, where O had 4 Hf at 2.06 to 2.39 Å (of which 3 Hf are now 2.40 to 4.29 Å away), and lies 2.0 Å off the site, and one O atom has moved 0.8 Å towards the defect's site. At a charge of −5, it has 3 Hf at 1.92 to 2.03 Å and 3 O at 2.16 to 2.28 Å, where O had 4 Hf at 2.06 to 2.39 Å (of which 1 Hf is now 3.27 Å away), and lies 1.2 Å off the site.", "At a charge of −1 it or the atoms near it can rearrange, but the best such structure that was found misses being stable by 0.15 eV where it comes nearest: it has 3 Hf at 1.94 to 2.33 Å and 3 O at 2.22 to 2.28 Å, where O had 4 Hf at 2.06 to 2.39 Å (of which 1 Hf is now 3.65 Å away), and lies 1.3 Å off the site.", "The following capture's numbers are only for information, and aren't settled, since the energy of one of its two charges isn't. At a charge of −5 the defect can capture a hole from the valence-band top, which frees 4.90 eV. The atoms then move, by 7.5 amu^½ Å in mass-weighted distance, and give 0.88 eV to phonons, so the emission peaks at 4.03 eV. Of that relaxation, 0.54 eV is the correction for the cell's size, mostly for the ions' polarisation beyond it. The motion and its forces are only those within the cell. By the forces that set off that motion, the phonons' mean energy is 56 meV, and so the Huang–Rhys factor is 16. That makes the band 0.52 eV wide at half its height in the cold, and 0.59 eV at 300 K. The two states' parabolas cross 4.6 eV up, which is the classical barrier to capture without light. Any error in HSE06's gap passes into these energies. This capture is at the level (−4/−5), 4.90 eV above the valence-band top and 1.46 eV below the conduction-band bottom. That isn't among the levels above, since the state at a charge of −4 misses being stable by 0.24 eV where it comes nearest. In that state, with one unpaired electron and 77% of the atoms' spin on four Hf, it has 3 Hf at 1.94 to 2.23 Å and 3 O at 2.22 to 2.34 Å, where O had 4 Hf at 2.06 to 2.39 Å (of which 1 Hf is now 3.36 Å away), and lies 1.3 Å off the site.", "At a charge of −5 the correction for the cell's size is 1.1 eV. It takes the charge as a point, and hasn't been tested here at so high a charge, so what rests on that state is less sure than usual.", "A charge more negative than −1 would be unusual for this defect, and isn't counted. Its last electrons may be trapped on the host's atoms beside it. Whether a charge more negative than +1 is stable isn't known, since that turns on an energy that this method can't give.", "These numbers aren't settled, and are only for information. With the Fermi level at the valence-band top, the formation energy came out at 1.37 eV at a charge of 0, 6.24 eV at −1, 11.54 eV at −2, 16.53 eV at −3, 21.76 eV at −4 and 26.66 eV at −5. Counted from the valence-band top, the runs put the level (+1/−5) at 5.14 eV.", "With the Fermi level at the valence-band top, the formation energy is −4.88 eV at a charge of +2. By these runs that charge is never stable.", "H₂ and O₂ are taken as no richer than at 1000 K and 1 bar, and all else is at 0 K. With the Fermi level less than 4.19 eV above the valence-band top its energy is below zero, so it would form until it had pushed the Fermi level back.", "HSE06 often makes so wide a gap too narrow, by a few tenths of an eV or, in the widest, by over 2 eV, so levels may lie further from one edge or both than is given, and one just inside the true gap may be missed. The edges' error also passes into the formation energies of charged states, and of those with a shallow or localised carrier.", "The chemical potentials rest on energies at 0 K in r²SCAN, by our DFT code, of the elements, the host and any competing phases, each relaxed within its symmetry and searched for lower magnetic states in small cells. Those phases were picked from lists of known and predicted crystals by earlier calculations and learned potentials' estimates, so one may have been missed. Unmeasured cells that seem to be only the host with a little of the guest weren't counted.", "The potentials depend on a compound of which our lists have no measured structure. If it isn't really so stable, the defect would usually cost less.", "Between the charges +1 and −5 this H's Bader charge changes by only 0.03 e, so the carriers that make that difference probably lie mostly on the host's atoms."], "on HSE06": ["Our DFT code then relaxed the perfect cell and ten of the defect's structures in HSE06, on the same lattice. The perfect cell's atoms moved by up to 0.02 Å, which gained 0.04 eV, and the defect's structures were given the same moves beforehand. The valence-band top and the gap of 6.33 eV are HSE06's by our DFT code for the crystal's own cell, whose atoms were relaxed likewise, but on a k-mesh and with its symmetry kept. That narrowed the gap by 0.03 eV.", "The study in r²SCAN has these doubts. A charge more negative than −1 would be unusual for this defect, and isn't counted. Its last electrons may be trapped on the host's atoms beside it. Whether a charge more negative than +1 is stable isn't known, since that turns on an energy that this method can't give. The hybrid started only from its structures, so a level beside a charge of −5 isn't settled here either.", "At each structure's end our DFT code searched for a lower electronic state, with the net spin free. The atoms were held in that search, so it can miss a state that is lower only once they have moved. For the states that count it found none more than 0.03 eV lower.", "With r²SCAN, VASP also relaxed the states that are stable or nearly so in a larger supercell, of 144 atoms whose images lie 12.6 Å apart, and corrected them likewise. That changed their energies by −0.27 eV at +3, +0.07 eV at +2, −0.06 eV at +1, −0.12 eV at 0, −0.11 eV at −1, −0.12 eV at −2, −0.17 eV at −3, −0.27 eV at −4 and −0.46 eV at −5. HSE06 wasn't run in that cell, and its energies at those charges are given the same changes. A still larger cell might move a level by up to as much again, either way. Any other charge takes the change of the nearest one that was repeated.", "As the Fermi level rises through the gap, the defect's charge seems to go from +3 to +1, then −5. (+3/+1) lies 3.36 eV above the valence-band top and 2.98 eV below the conduction-band bottom. It takes more than one electron at once (negative U), and there the charge +2 lies 2.53 eV higher. (+1/−5) isn't settled, and came out 5.21 eV above the valence-band top and 1.12 eV below the conduction-band bottom. It takes more than one electron at once (negative U), and there the charge 0 lies 0.50 eV higher, −1 lies 0.14 eV higher, −2 lies 0.37 eV higher, −3 lies 0.21 eV higher and −4 lies 0.25 eV higher.", "Counting from the valence-band top, the study from r²SCAN's energies, in HSE06's gap of 6.37 eV on r²SCAN's structure, has (+3/+1) at 3.23 eV; (+1/−5) at 5.14 eV. Not all of that study's levels are settled.", "At a charge of +1, it has 2 Hf at 2.04 Å and 4 O at 2.40 to 2.48 Å, where O had 4 Hf at 2.07 to 2.37 Å and 4 O at 2.59 Å (of which 2 Hf are now 2.61 Å away). At a charge of +3, it has 1 O at 0.97 Å and 1 Hf at 2.46 Å, where O had 4 Hf at 2.07 to 2.37 Å (of which 3 Hf are now 2.40 to 4.28 Å away), and lies 2.0 Å off the site, and one O atom has moved 0.8 Å towards the defect's site. At a charge of −5, it has 3 Hf at 1.92 to 2.04 Å and 3 O at 2.16 to 2.27 Å, where O had 4 Hf at 2.07 to 2.37 Å (of which 1 Hf is now 3.28 Å away), and lies 1.2 Å off the site.", "At a charge of −1 it can rearrange, but the best such structure that was found misses being stable by 0.14 eV where it comes nearest: it has 3 Hf at 1.94 to 2.37 Å and 3 O at 2.23 to 2.25 Å, where O had 4 Hf at 2.07 to 2.37 Å (of which 1 Hf is now 3.66 Å away), and lies 1.3 Å off the site.", "The defect's own relaxation in HSE06 gained 0.04 eV at +3, 0.05 eV at +2, 0.01 eV at +1, 0.02 eV at 0, 0.02 eV at −1, 0.03 eV at −2, 0.03 eV at −3, 0.03 eV at −4 and 0.04 eV at −5.", "The following capture's numbers are only for information, and aren't settled, since one of its two states isn't counted as stable. At a charge of −5 the defect can capture a hole from the valence-band top, which frees 4.96 eV. The atoms then move, by 7.2 amu^½ Å in mass-weighted distance, and give 0.93 eV to phonons, so the emission peaks at 4.03 eV. Of that relaxation, 0.58 eV is the correction for the cell's size, mostly for the ions' polarisation beyond it. The motion and its forces are only those within the cell. By the forces that set off that motion, the phonons' mean energy is 58 meV, and so the Huang–Rhys factor is 16. That makes the band 0.55 eV wide at half its height in the cold, and 0.61 eV at 300 K. The two states' parabolas cross 4.4 eV up, which is the classical barrier to capture without light. Any error in HSE06's gap passes into these energies. This capture is at the level (−4/−5), 4.96 eV above the valence-band top and 1.38 eV below the conduction-band bottom. That isn't among the levels above, since the state at a charge of −4 misses being stable by 0.25 eV where it comes nearest. In that state, with one unpaired electron and 70% of the atoms' spin on four Hf, it has 3 Hf at 1.93 to 2.21 Å and 3 O at 2.21 to 2.33 Å, where O had 4 Hf at 2.07 to 2.37 Å (of which 1 Hf is now 3.35 Å away), and lies 1.3 Å off the site.", "At a charge of −5 the correction for the cell's size is 0.8 eV. It takes the charge as a point, and hasn't been tested here at so high a charge, so what rests on that state is less sure than usual.", "HSE06 often makes so wide a gap too narrow, by a few tenths of an eV or, in the widest, by over 2 eV, so levels may lie further from one edge or both than is given, and one just inside the true gap may be missed."], "on DD-RSH-CAM": ["Our DFT code then relaxed the perfect cell and ten of the defect's structures in DD-RSH-CAM, on the same lattice. The perfect cell's atoms moved by up to 0.02 Å, which gained 0.02 eV, and the defect's structures were given the same moves beforehand. The valence-band top and the gap of 7.35 eV are DD-RSH-CAM's by our DFT code for the crystal's own cell, whose atoms were relaxed likewise, but on a k-mesh and with its symmetry kept. That narrowed the gap by 0.01 eV. DD-RSH-CAM's share of exact exchange falls from 100% at short range to 21% at long range, which is the inverse of the crystal's electronic permittivity, and is half way between at 0.3 Å. Where a band edge is made of d levels whose shell isn't full, DD-RSH-CAM's gap can be far too wide: by 1 to 3 eV in the monoxides from MnO to NiO (Liu et al., 2020, J. Phys.: Condens. Matter 32, 015502). In our tests it is 0.7 eV too wide in TiO₂, whose shell is empty, and in LiCoO₂, whose cobalt has no moment, it is 6.5 eV where HSE06 gives 4.2.", "The study in r²SCAN has these doubts. A charge more negative than −1 would be unusual for this defect, and isn't counted. Its last electrons may be trapped on the host's atoms beside it. Whether a charge more negative than +1 is stable isn't known, since that turns on an energy that this method can't give. The hybrid started only from its structures, so a level beside a charge of −5 isn't settled here either.", "At each structure's end our DFT code searched for a lower electronic state, with the net spin free. The atoms were held in that search, so it can miss a state that is lower only once they have moved. For the states that count it found none more than 0.03 eV lower.", "With r²SCAN, VASP also relaxed the states that are stable or nearly so in a larger supercell, of 144 atoms whose images lie 12.6 Å apart, and corrected them likewise. That changed their energies by −0.27 eV at +3, +0.07 eV at +2, −0.06 eV at +1, −0.12 eV at 0, −0.11 eV at −1, −0.12 eV at −2, −0.17 eV at −3, −0.27 eV at −4 and −0.46 eV at −5. DD-RSH-CAM wasn't run in that cell, and its energies at those charges are given the same changes. A still larger cell might move a level by up to as much again, either way. Any other charge takes the change of the nearest one that was repeated.", "As the Fermi level rises through the gap, the defect's charge seems to go from +3 to +1, then −5. (+3/+1) lies 4.01 eV above the valence-band top and 3.34 eV below the conduction-band bottom. It takes more than one electron at once (negative U), and there the charge +2 lies 2.57 eV higher. (+1/−5) isn't settled, and came out 5.90 eV above the valence-band top and 1.45 eV below the conduction-band bottom. It takes more than one electron at once (negative U), and there the charge 0 lies 0.52 eV higher, −1 lies 0.14 eV higher, −2 lies 0.33 eV higher, −3 lies 0.21 eV higher and −4 lies 0.24 eV higher.", "Counting from the valence-band top, the study from r²SCAN's energies, in HSE06's gap of 6.4 eV, has (+3/+1) at 3.23 eV; (+1/−5) at 5.14 eV. That puts (+3/+1) 3.14 eV and (+1/−5) 1.22 eV below HSE06's conduction-band bottom. Not all of that study's levels are settled.", "At a charge of +1, it has 2 Hf at 2.06 Å and 5 O at 2.41 to 2.49 Å, where O had 4 Hf at 2.07 to 2.38 Å and 5 O at 2.59 Å (of which 2 Hf are now 2.61 Å away). At a charge of +3, it has 1 O at 0.96 Å and 1 Hf at 2.45 Å, where O had 4 Hf at 2.07 to 2.38 Å (of which 3 Hf are now 2.40 to 4.28 Å away), and lies 2.0 Å off the site, and one O atom has moved 0.8 Å towards the defect's site. At a charge of −5, it has 3 Hf at 1.93 to 2.05 Å and 3 O at 2.16 to 2.28 Å, where O had 4 Hf at 2.07 to 2.38 Å (of which 1 Hf is now 3.28 Å away), and lies 1.2 Å off the site.", "At a charge of −1 it can rearrange, but the best such structure that was found misses being stable by 0.14 eV where it comes nearest: it has 3 Hf at 1.95 to 2.37 Å and 3 O at 2.23 to 2.26 Å, where O had 4 Hf at 2.07 to 2.38 Å (of which 1 Hf is now 3.67 Å away), and lies 1.3 Å off the site.", "The defect's own relaxation in DD-RSH-CAM gained 0.04 eV at +3, 0.05 eV at +2, 0.00 eV at +1, 0.02 eV at 0, 0.02 eV at −1, 0.03 eV at −2, 0.05 eV at −3, 0.03 eV at −4 and 0.04 eV at −5.", "The following capture's numbers are only for information, and aren't settled, since one of its two states isn't counted as stable. At a charge of −5 the defect can capture a hole from the valence-band top, which frees 5.66 eV. The atoms then move, by 7.2 amu^½ Å in mass-weighted distance, and give 0.95 eV to phonons, so the emission peaks at 4.71 eV. Of that relaxation, 0.57 eV is the correction for the cell's size, mostly for the ions' polarisation beyond it. The motion and its forces are only those within the cell. By the forces that set off that motion, the phonons' mean energy is 57 meV, and so the Huang–Rhys factor is 17. That makes the band 0.55 eV wide at half its height in the cold, and 0.61 eV at 300 K. The two states' parabolas cross 5.8 eV up, which is the classical barrier to capture without light. Any error in DD-RSH-CAM's gap passes into these energies. This capture is at the level (−4/−5), 5.66 eV above the valence-band top and 1.69 eV below the conduction-band bottom. That isn't among the levels above, since the state at a charge of −4 misses being stable by 0.24 eV where it comes nearest. In that state, with one unpaired electron and 70% of the atoms' spin on four Hf, it has 3 Hf at 1.94 to 2.24 Å and 3 O at 2.23 to 2.34 Å, where O had 4 Hf at 2.07 to 2.38 Å (of which 1 Hf is now 3.37 Å away), and lies 1.3 Å off the site.", "At a charge of −5 the correction for the cell's size is 0.8 eV. It takes the charge as a point, and hasn't been tested here at so high a charge, so what rests on that state is less sure than usual."]}, "run_times": ["HSE06 single point, with a search for lower states, in our DFT code, 2 runs (60 atoms): 285 to 418 s each on 8 vCPUs (AMD EPYC).", "HSE06 relaxation, with a search for lower states, in our DFT code, 11 runs (60 atoms): 189 to 2,269 s each on 8 vCPUs (AMD EPYC, Intel Xeon).", "HSE06 band edges of the host in our DFT code (6 atoms): 10 s on 16 vCPUs (AMD EPYC).", "HSE06 relaxation of the host's own cell in our DFT code (6 atoms): 26 s on 8 vCPUs (Intel Xeon).", "HSE06 band edges of the host in our DFT code (6 atoms): 33 s on 8 vCPUs (Intel Xeon).", "DD-RSH-CAM single point, with a search for lower states, in our DFT code, 2 runs (60 atoms): 470 to 1,375 s each on 8 vCPUs (AMD EPYC, Intel Xeon).", "DD-RSH-CAM relaxation, with a search for lower states, in our DFT code, 11 runs (60 atoms): 292 to 7,806 s each on 8 vCPUs (AMD EPYC, Intel Xeon).", "DD-RSH-CAM band edges of the host in our DFT code (6 atoms): 11 s on 16 vCPUs (AMD EPYC).", "DD-RSH-CAM relaxation of the host's own cell in our DFT code (6 atoms): 35 s on 8 vCPUs (AMD EPYC).", "DD-RSH-CAM band edges of the host in our DFT code (6 atoms): 24 s on 8 vCPUs (AMD EPYC).", "HSE06 single point of a reference in our DFT code, 2 runs (2 atoms): 5 to 10 s each on 8 vCPUs (AMD EPYC).", "r²SCAN single point, with a search for lower states, in our DFT code, 4 runs (60 atoms): 50 to 85 s each on 8 vCPUs (AMD EPYC, Intel Xeon).", "r²SCAN single point of a reference in our DFT code, 2 runs (2 atoms): 4 to 9 s each on 8 vCPUs (AMD EPYC)."]}